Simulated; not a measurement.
{"reaction": "[Mn(H₂O)₆]³⁺ + C₂O₄²⁻ ⇌ [Mn(C₂O₄)(H₂O)₄]⁺ + 2 H₂O", "what": "Binding of C₂O₄²⁻, to give Mn(III) with 1 × oxalate, at a net charge of +1", "ligand": {"name": "oxalate", "as_a_neutral_molecule": "C₂H₂O₄", "SMILES_without_its_movable_protons,_and_with_its_donors_numbered": "[O-:1]C(=[O:2])C([O-:3])=[O:4]"}, "about": "An equilibrium in water at 25 °C and infinite dilution, of the sort that decides what wet etches, cleans and polishes dissolve and keep in solution. A complex here has one central atom, and is given in its lowest form found, with whatever number of bound waters that has. Ions and ligands are crossed to fill series, so many of these species would really precipitate, polymerise or react further, or form too slowly to be seen, and none of that is considered.", "series": ["Binding of C₂O₄²⁻, to give M(III) with 1 × oxalate, at a net charge of +1", "Binding of L, with a charge of −2, to give Mn(III) with 1 × L, at a net charge of +1", "Binding of C₂O₄²⁻, to give Mn(III) with n × oxalate, at a net charge of +3 − 2n"], "method": {"solvent": "There are two models of the water, both inside a continuum. The fuller one gives each solute 12 explicit outer waters, beyond any that are bound to its centre. The other has no outer waters. The continuum has no hydrogen bonds, and hydrates small or highly charged ions too weakly, so without outer waters a reaction that neutralises charge is often too favourable by many powers of ten.", "structures": "The learned potential OrbMol-v2, with a cheap continuum and corrections from DFT, searched the number of bound waters, the donors, the protons' places, the shape and the conformation. The lowest forms were then relaxed in B3LYP-D4 by PySCF, in C-PCM water with SMD's radii, with def2-SVP on H to F, def2-TZVP on heavier atoms (less the main groups' f functions), and diffuse functions on N, chalcogens and halogens. They were ranked by their free energy in ωB97M-V, the main method, less 8 kJ/mol for each bound water, which is our estimate of its gain from outer waters. The lowest was given outer waters, as were any close second and any likely form with one or two more bound waters, which may last only among outer ones. The lowest of those was then taken, by that method and the potential's vibrations, or by DFT's own where those were in doubt. It's used in every method. The model with no outer waters uses the form from which that cluster was begun, which needn't be its own lowest. Except under its clusters, a species is described below as it is with no outer waters.", "outer_waters": "The learned potential searched about 250 arrangements of the outer waters on that form, and B3LYP-D4 relaxed the whole of the likeliest cluster in which the solute keeps its protons and ligands. Its vibrations are from one-sided differences of DFT's forces, less the potential's estimate of their anharmonic error. A solute X has the chemical potential of X(H₂O)₁₂, less that of (H₂O)₁₂ at a twelfth of the liquid's concentration. One minimum so stands for the liquid's many arrangements. Bound waters may come off as it relaxes, which leaves more than 12 outer ones, and those further ones are subtracted at water's own chemical potential. The solute's conformation isn't searched again among the waters, so it may keep an inner hydrogen bond that they would really open. A free ligand, or an ion with only water's ligands, usually has the mean of two or three independent searches. Any CCSD(T) value with outer waters is ωB97M-V's, plus what CCSD(T) changes in the reaction without them, in which each proton is for this counted as H₃O⁺ less H₂O. There is none if a species has another form among the waters.", "free_energies": "All methods share the terms for nuclear motion: a rigid rotor with B3LYP-D4's unscaled harmonic vibrations, from differences of its forces, with Grimme's free-rotor entropy for modes under about 100 cm⁻¹. Small imaginary wavenumbers, which waters' nearly free turns often give, count as real. The terms include the spin's multiplicity and the symmetry number, which for a complex and its clusters is that of its donors on the nearest ideal polyhedron, halved if it's chiral and its ligand isn't. A linear complex has the whole molecule's, if that is larger. Other forms, conformers and orbital degeneracy aren't counted. Solutes are at 1 mol/L, and water is the pure liquid.", "stand_ins": "So it searched again, with a closed-shell element standing in for the centre, for the forms of [Mn(C₂O₄)(H₂O)₄]⁺. DFT relaxed both results with the real element, and the second was taken if it was clearly lower or a new form.", "energies": "Final energies are single points by PySCF, in the def2-TZVPD basis with density fitting, in SMD's continuum of water at 25 °C, with SMD18's radii for Br and I and at least 2 Å for each metal. Elements past Kr have def2's scalar-relativistic core potentials, and there is no other relativity, no spin–orbit coupling and no counterpoise correction. The second continuum is C-PCM, with 1.2 times the van der Waals radii (1.32 Å for H, and at least 2.4 Å for metals) and no surface tensions. The values in a vacuum are on the same structures. There most ions with two or more negative charges don't bind their last electrons, which only the basis holds in. Open shells are unrestricted. Several fillings of the centre's open shell were tried where its levels lie close.", "water": "With outer waters, a water molecule's chemical potential is the step from (H₂O)₁₂ to (H₂O)₁₃, by the means of about 16 searches of each. Without them, it's that of one molecule in the continuum, at 55.34 mol/L.", "properties": "Charges, spins and Wiberg's bond orders are of ωB97M-V's orbitals in SMD, in intrinsic atomic orbitals that are built on the free atoms' Hartree–Fock orbitals. The frontier levels are that calculation's too, where the lowest empty one is often a diffuse state, and the dipole is about the centre of mass.", "tests": "Of 464 species that were searched again with twice the starts, 13 came out over 14 kJ/mol lower with outer waters, which is 2.5 powers of ten in a constant, and 13 as much higher. The largest fall was 25 kJ/mol. Of 925 searches of outer waters on ions that had several, 1 ended over 25 kJ/mol above their middle one, or the lower of two. Such a stray is left out, but wouldn't be noticed in a complex with a ligand, which nearly always has only one. In 189 reactions with no outer waters, ωB97M-V/def2-QZVPPD was 2.9 kJ/mol from the main method on average (4.2% of their free energies' mean size). In 189 reactions with no outer waters, ωB97M-V by Psi4 was 0.9 kJ/mol from the main method on average (1.3% of their free energies' mean size).", "runs": "The runs below include those on rival forms, whose warnings needn't apply to the forms that are used."}, "results": [{"model": "with 12 outer waters", "equation": "[Mn(H₂O)₆]³⁺ + C₂O₄²⁻ ⇌ [Mn(C₂O₄)(H₂O)₄]⁺ + 2 H₂O", "known_error": "Against 553 binding constants that were measured, or follow from measured constants, ωB97M-V's values with 12 outer waters were 2.5 powers of ten off on average (50% of their mean size), with a mean error of +1.8. The other methods' average misses were: PBE0-D3(BJ) 3.3, r²SCAN-D4 2.9, CCSD(T) 2.5 (on 131). Between like-charged cases that differ only in the ion or the ligand, the 2741 changes were off by 67% of their measured mean size, and 92% of the 1754 of a power of ten or more had the right sign. Within one oxidation state, the 2708 changes were off by 67% of their measured mean size, and 92% of the 1736 of a power of ten or more had the right sign. The check of ωB97M-V, whose marks were 2 powers of ten, 50% and 85%, was missed. For the 172 with a ligand that we class, like this one, as binding by two donors, the mean error was +2.3, with a standard deviation of 1.8. For the 22 with this case's charges, the mean error was +1.6, with a standard deviation of 1.7. For the 4 with this ion, the mean error was −0.1. For the 9 with this ligand, the mean error was +1.9, with a standard deviation of 1.5.", "scatter": "Independent searches of one solute's outer waters scatter by about 6 kJ/mol, which here is a standard deviation of about 1.3 in the value.", "log₁₀ K of binding": {"ωB97M-V": 13.8, "PBE0-D3(BJ)": 14.7, "r²SCAN-D4": 14.8}, "agreement": "The 3 methods agree in sign, and span 1.0, or 7% of ωB97M-V's value. They share the structures and the model of the water, whose errors aren't in that spread."}, {"model": "with no outer waters", "equation": "[Mn(H₂O)₆]³⁺ + C₂O₄²⁻ ⇌ [Mn(C₂O₄)(H₂O)₄]⁺ + 2 H₂O", "known_error": "Against 553 binding constants that were measured, or follow from measured constants, ωB97M-V's values with no outer waters were 9.3 powers of ten off on average (185% of their mean size), with a mean error of +9.3. The other methods' average misses were: PBE0-D3(BJ) 10.0, r²SCAN-D4 10.1, LC-ωPBE-D3(BJ) 10.4, CCSD(T) 9.1 (on 188). Between like-charged cases that differ only in the ion or the ligand, the 2741 changes were off by 121% of their measured mean size, and 93% of the 1754 of a power of ten or more had the right sign. Within one oxidation state, the 2708 changes were off by 120% of their measured mean size, and 93% of the 1736 of a power of ten or more had the right sign. The check of ωB97M-V, whose marks were 2 powers of ten, 50% and 85%, was missed. For the 172 with a ligand that we class, like this one, as binding by two donors, the mean error was +9.8, with a standard deviation of 4.6. For the 22 with this case's charges, the mean error was +14.4, with a standard deviation of 6.3. For the 4 with this ion, the mean error was +18.1. For the 9 with this ligand, the mean error was +8.8, with a standard deviation of 1.9.", "log₁₀ K of binding": {"ωB97M-V": 32.6, "PBE0-D3(BJ)": 33.4, "r²SCAN-D4": 35.0, "LC-ωPBE-D3(BJ)": 33.0}, "agreement": "The 4 methods agree in sign, and span 2.4, or 7% of ωB97M-V's value. They share the structures and the model of the water, whose errors aren't in that spread.", "in_another_continuum": {"ωB97M-V in C-PCM": 48.1}}], "free_energy's_parts_kJ_per_mol": {"ωB97M-V energy in a vacuum": -2514.8, "ωB97M-V SMD solvation": 2352.5, "B3LYP-D4 nuclear motion, with spin and symmetry": -23.6, "total with no outer waters": -185.9, "ωB97M-V change to the model with outer waters": 107.4, "total with 12 outer waters": -78.5}, "second_search": {"about": "The species were searched again, with twice the starts and other random numbers, and their outer waters once more. The record's other values are the first search's.", "equation": "[Mn(H₂O)₆]³⁺ + C₂O₄²⁻ ⇌ [Mn(C₂O₄)(H₂O)₄]⁺ + 2 H₂O", "ωB97M-V's log₁₀ K of binding": {"with 12 outer waters": 14.6, "with no outer waters": 32.0}, "ωB97M-V_free_energy_above_the_first_search's_form_with_no_outer_waters_kJ_per_mol": {"[Mn(H₂O)₆]³⁺": 0.0, "C₂O₄²⁻": -0.3, "[Mn(C₂O₄)(H₂O)₄]⁺": 2.8}}, "species": [{"species": "[Mn(H₂O)₆]³⁺", "spin": "quintet", "spins_tried": ["quintet"], "ωB97M-V_⟨S²⟩": 6.028, "coordination_number": 6, "shape": "octahedral", "bonds_to_the_centre": [{"donor": "H₂O", "B3LYP-D4_lengths_Å": [1.959, 1.96, 1.96, 1.968, 2.158, 2.159], "ωB97M-V_bond_orders": [0.37, 0.37, 0.37, 0.36, 0.2, 0.19]}], "ωB97M-V_charges_e": {"Mn": 1.8, "H₂O, on average": 0.2}, "ωB97M-V_spin_on_the_centre": 3.86, "most_positive_proton": {"on": "O", "ωB97M-V_charge_e": 0.467, "B3LYP-D4_bond_length_Å": 0.977}, "ωB97M-V_levels_eV": {"highest filled": -11.719, "lowest empty": -2.936}, "ωB97M-V_dipole_D": 3.14, "ωB97M-V_SMD_solvation_energy_kJ_per_mol": -1987.3, "B3LYP-D4_zero_point_energy_kJ_per_mol": 394.2, "symmetry_number": 24, "searched": {"relaxations by the learned potential": 264, "constitutions ranked by DFT": 7, "forms that DFT began to relax": 6}, "its_clusters_with_outer_waters": [{"hydrogen_bonds_given_to_the_outer_waters": 12, "hydrogen_bonds_taken_from_them": 2, "ωB97M-V_charge_on_them_e": 1.04, "B3LYP-D4_bonds_to_the_centre_Å": {"H₂O": [1.926, 1.937, 1.943, 1.98, 2.192, 2.28]}, "ωB97M-V_chemical_potential_less_that_with_no_outer_waters_kJ_per_mol": -107.9}, {"hydrogen_bonds_given_to_the_outer_waters": 11, "hydrogen_bonds_taken_from_them": 2, "ωB97M-V_charge_on_them_e": 0.99, "B3LYP-D4_bonds_to_the_centre_Å": {"H₂O": [1.933, 1.938, 1.944, 1.977, 2.217, 2.255]}, "ωB97M-V_chemical_potential_less_that_with_no_outer_waters_kJ_per_mol": -108.4}, {"hydrogen_bonds_given_to_the_outer_waters": 12, "hydrogen_bonds_taken_from_them": 1, "ωB97M-V_charge_on_them_e": 1.03, "B3LYP-D4_bonds_to_the_centre_Å": {"H₂O": [1.927, 1.945, 1.957, 1.99, 2.166, 2.262]}, "ωB97M-V_chemical_potential_less_that_with_no_outer_waters_kJ_per_mol": -102.8}]}, {"species": "C₂O₄²⁻", "spin": "singlet", "ωB97M-V_most_negative_donor's_charge_e": -0.78, "ωB97M-V_levels_eV": {"highest filled": -8.676, "lowest empty": 1.176}, "ωB97M-V_dipole_D": 0.0, "ωB97M-V_SMD_solvation_energy_kJ_per_mol": -932.7, "B3LYP-D4_zero_point_energy_kJ_per_mol": 61.3, "symmetry_number": 4, "searched": {"relaxations by the learned potential": 176, "constitutions ranked by DFT": 1, "forms that DFT began to relax": 2}, "its_clusters_with_outer_waters": [{"hydrogen_bonds_given_to_the_outer_waters": 0, "hydrogen_bonds_taken_from_them": 8, "ωB97M-V_charge_on_them_e": -0.58, "ωB97M-V_chemical_potential_less_that_with_no_outer_waters_kJ_per_mol": -24.8}, {"hydrogen_bonds_given_to_the_outer_waters": 0, "hydrogen_bonds_taken_from_them": 8, "ωB97M-V_charge_on_them_e": -0.53, "ωB97M-V_chemical_potential_less_that_with_no_outer_waters_kJ_per_mol": -19.6}, {"hydrogen_bonds_given_to_the_outer_waters": 0, "hydrogen_bonds_taken_from_them": 8, "ωB97M-V_charge_on_them_e": -0.59, "ωB97M-V_chemical_potential_less_that_with_no_outer_waters_kJ_per_mol": -25.5}]}, {"species": "[Mn(C₂O₄)(H₂O)₄]⁺", "spin": "quintet", "spins_tried": ["quintet"], "ωB97M-V_⟨S²⟩": 6.052, "coordination_number": 6, "shape": "octahedral", "opposite_each_other": ["H₂O and H₂O", "H₂O and carboxyl O of C₂O₄", "H₂O and carboxyl O of C₂O₄"], "bonds_to_the_centre": [{"donor": "carboxyl O of C₂O₄", "B3LYP-D4_lengths_Å": [1.892, 1.896], "ωB97M-V_bond_orders": [0.5, 0.5]}, {"donor": "H₂O", "B3LYP-D4_lengths_Å": [2.009, 2.021, 2.219, 2.221], "ωB97M-V_bond_orders": [0.28, 0.27, 0.16, 0.16]}], "ωB97M-V_charges_e": {"Mn": 1.71, "C₂O₄": -1.27, "H₂O, on average": 0.14}, "ωB97M-V_spin_on_the_centre": 3.9, "most_positive_proton": {"on": "O", "ωB97M-V_charge_e": 0.457, "B3LYP-D4_bond_length_Å": 0.974}, "ωB97M-V_levels_eV": {"highest filled": -10.461, "lowest empty": -1.798}, "ωB97M-V_dipole_D": 27.89, "ωB97M-V_SMD_solvation_energy_kJ_per_mol": -505.9, "B3LYP-D4_zero_point_energy_kJ_per_mol": 327.6, "symmetry_number": 2, "searched": {"relaxations by the learned potential": 440, "constitutions ranked by DFT": 44, "forms that DFT began to relax": 18}, "B3LYP-D4_harmonic_wavenumbers_cm⁻¹": "22 49 55 68 86 101 118 128 138 140 160 169 180 219 254 285 290 325 339 357 361 412 429 459 476 478 528 535 576 593 704 714 788 839 894 1208 1355 1572 1572 1574 1581 1742 1772 3706 3713 3745 3747 3782 3789 3823 3824", "B3LYP-D4_atoms_Å": "Mn 0.000 0.000 0.000; O -1.000 -1.241 1.020; C -1.973 -0.746 1.741; O -2.716 -1.392 2.451; C -2.082 0.797 1.587; O -1.176 1.271 0.772; O -2.919 1.458 2.167; O 1.166 -1.479 -0.697; O 1.513 0.329 1.589; O 1.006 1.404 -1.049; O -1.291 -0.209 -1.796; H 0.768 -2.367 -0.740; H 0.909 1.383 -2.018; H -0.863 -0.525 -2.608; H 1.598 1.238 1.923; H -1.790 0.583 -2.055; H 1.957 1.499 -0.860; H 2.418 0.036 1.395; H 1.610 -1.328 -1.551", "its_clusters_with_outer_waters": [{"hydrogen_bonds_given_to_the_outer_waters": 7, "hydrogen_bonds_taken_from_them": 2, "ωB97M-V_charge_on_them_e": 0.51, "B3LYP-D4_bonds_to_the_centre_Å": {"carboxyl O of C₂O₄": [1.917, 1.93], "H₂O": [1.95, 1.977, 2.227, 2.239]}, "ωB97M-V_chemical_potential_less_that_with_no_outer_waters_kJ_per_mol": -40.4}], "the_first_cluster's_B3LYP-D4_atoms_Å": "Mn 0.000 0.000 0.000; O -1.008 -1.183 1.122; C -2.001 -0.657 1.777; O -2.752 -1.259 2.523; C -2.145 0.869 1.514; O -1.239 1.310 0.687; O -3.013 1.544 2.036; O 1.152 -1.489 -0.507; O 1.403 0.554 1.639; O 0.949 1.337 -1.104; O -1.340 -0.342 -1.761; H 0.667 -2.368 -0.676; H 0.669 1.480 -2.069; H -0.798 -0.636 -2.534; H 1.439 1.549 1.727; H -1.759 0.515 -2.044; H 1.929 1.318 -1.116; H 2.317 0.265 1.495; H 1.788 -1.334 -1.268; O 1.954 5.161 -2.468; H 2.300 4.782 -1.625; H 0.990 5.176 -2.364; O 3.599 1.561 -1.919; H 4.561 1.492 -1.818; H 3.437 2.087 -2.744; O 2.733 3.067 -4.002; H 2.469 3.909 -3.544; H 3.202 3.324 -4.810; O 0.332 -0.989 -3.844; H 1.244 -1.140 -3.506; H 0.192 -1.619 -4.566; O -0.149 -3.708 -0.878; H 0.118 -4.171 -1.687; H -1.090 -3.431 -1.030; O 2.761 -1.020 -2.543; H 3.513 -1.618 -2.673; H 3.139 -0.121 -2.391; O -2.196 2.092 -2.656; H -1.369 2.128 -3.182; H -2.023 2.736 -1.932; O 3.085 3.873 -0.297; H 3.911 4.284 0.002; H 3.353 3.057 -0.773; O 0.381 1.732 -3.622; H 0.397 0.806 -3.953; H 1.200 2.175 -3.946; O -1.362 3.788 -0.544; H -0.459 4.006 -0.820; H -1.265 2.974 -0.004; O -2.659 -2.690 -1.186; H -3.151 -2.992 -1.964; H -2.331 -1.790 -1.419; O 1.394 3.227 1.771; H 0.508 3.510 1.494; H 1.989 3.498 1.030"}], "run_times": ["a search by a learned potential (OrbMol-v2, with a cheap continuum), with single points by B3LYP-D4 in C-PCM water in PySCF, 3 runs (3 to 22 atoms): 18 to 271 s each on 8 vCPUs (AMD EPYC).", "relaxation of the likeliest forms by B3LYP-D4 in C-PCM water, in PySCF, 2 runs (22 atoms): 941 to 973 s each on 8 vCPUs (AMD EPYC).", "a search by a learned potential (OrbMol-v2, with a cheap continuum), with single points and forces by B3LYP-D4 in C-PCM water in PySCF (22 atoms): 179 s on 8 vCPUs (Intel Xeon).", "relaxation of the likeliest forms by B3LYP-D4 in C-PCM water, in PySCF, 3 runs (3 to 6 atoms): 17 to 34 s each on 4 vCPUs (AMD EPYC).", "vibrations by B3LYP-D4 in C-PCM water, in PySCF, 3 runs (3 to 6 atoms): 5 to 48 s each on 4 vCPUs (AMD EPYC, Intel Xeon).", "def2-TZVPD single points in PySCF, in four functionals in SMD water, and in ωB97M-V also in C-PCM and a vacuum, 18 runs (3 to 22 atoms): 11 to 1,749 s each on 4 vCPUs (AMD EPYC, Intel Xeon).", "vibrations by B3LYP-D4 in C-PCM water, in PySCF, 4 runs (19 atoms): 336 to 659 s each on 16 vCPUs (AMD EPYC, Intel Xeon).", "a search of outer waters by a learned potential (OrbMol-v2, with a cheap continuum), 10 runs (42 to 55 atoms): 415 to 1,301 s each on 32 vCPUs (AMD EPYC, Intel Xeon).", "relaxation with outer waters by B3LYP-D4 in C-PCM water, in PySCF, 8 runs (42 to 55 atoms): 591 to 2,362 s each on 16 vCPUs (AMD EPYC, Intel Xeon).", "vibrations with outer waters by B3LYP-D4 in C-PCM water, in PySCF, 24 runs (42 to 55 atoms): 1,069 to 2,833 s each on 32 vCPUs (AMD EPYC, Intel Xeon).", "def2-TZVPD single points in PySCF, in three functionals in SMD water, 8 runs (42 to 55 atoms): 517 to 1,806 s each on 16 vCPUs (AMD EPYC, Intel Xeon).", "a search by a learned potential (OrbMol-v2, with a cheap continuum), with single points and forces by B3LYP-D4 in C-PCM water in PySCF, 3 runs (22 atoms): 242 to 746 s each on 16 vCPUs (AMD EPYC).", "relaxation of the likeliest forms by B3LYP-D4 in C-PCM water, in PySCF, 4 runs (22 atoms): 1,028 to 1,432 s each on 16 vCPUs (AMD EPYC, Intel Xeon).", "a search by a learned potential (OrbMol-v2, with a cheap continuum and a closed-shell stand-in for the centre), with single points and forces by B3LYP-D4 in C-PCM water in PySCF, 2 runs (22 atoms): 573 to 827 s each on 16 vCPUs (AMD EPYC).", "relaxation with outer waters by B3LYP-D4 in C-PCM water, in PySCF, 2 runs (55 atoms): 1,194 to 2,425 s each on 32 vCPUs (Intel Xeon).", "def2-TZVPD single points in PySCF, in three functionals in SMD water, 2 runs (55 atoms): 1,199 to 1,628 s each on 32 vCPUs (AMD EPYC, Intel Xeon).", "a search by a learned potential (OrbMol-v2, with a cheap continuum), with single points by B3LYP-D4 in C-PCM water in PySCF (6 atoms): 62 s on 16 vCPUs (AMD EPYC)."]}